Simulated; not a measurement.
{"formula": "CaAgCl3", "space_group": "C2/m", "property": "electric field gradients and quadrupole couplings", "method": {"name": "r²SCAN+rVV10", "program": "dft", "known_error": "In our tests on 74 crystals, 83 quadrupole couplings of various elements lay typically 10% from the measured ones, and within 25% four times in five, though small ones can be far off."}, "notes": ["The gradients are for atoms at rest. Vzz is the tensor's principal value of largest size. A coupling is the size of eQVzz/h, for the isotope's tabulated quadrupole moment Q (Stone, IAEA, INDC(NDS)-0833, 2021). A site's number counts its element's sites in the structure's order.", "The remaining notes are on the crystal's structure and ground state.", "r²SCAN+rVV10 puts Cu's and Ag's filled d levels too high, so such a compound's gap is typically 1 to 2 eV too narrow, and can close."], "values": {"sites": {"Ag": {"Vzz_1e21_V_per_m2": 9.59, "asymmetry": 0.24}, "Ca": {"Vzz_1e21_V_per_m2": 0.9, "asymmetry": 0.56, "isotope": "43Ca", "quadrupole_coupling_size_MHz": 0.886, "highest_NQR_line_MHz": 0.184}, "Cl1": {"Vzz_1e21_V_per_m2": 3.96, "asymmetry": 0.33, "Vzz_axis": "at 12° to its shortest bond (to Ag)", "isotope": "35Cl", "quadrupole_coupling_size_MHz": 7.83, "highest_NQR_line_MHz": 3.98}, "Cl2": {"Vzz_1e21_V_per_m2": 6.15, "asymmetry": 0.53, "Vzz_axis": "towards a neighbouring Ag", "isotope": "35Cl", "quadrupole_coupling_size_MHz": 12.2, "highest_NQR_line_MHz": 6.36}}}, "structure": {"cell": {"a": 7.129, "b": 12.4, "c": 6.347, "beta": 113.17}, "sites": [["Ag", "4i", 0.0927, 0, 0.252], ["Ca", "4g", 0, 0.3315, 0], ["Cl", "4i", 0.267, 0, 0.7446], ["Cl", "8j", 0.2354, 0.3226, 0.7513]], "relaxed_in": "r²SCAN+rVV10", "starting_structure": "a calculated one from the Alexandria database"}, "ground_state": {"method": "r²SCAN+rVV10", "program": "dft", "energy_above_hull_meV_per_atom": 35, "magnetic_order": "none"}, "notes_on_the_results": {"notes": ["By Löwdin's projections, Cl1's p orbital along the axis of Vzz holds 1.83 electrons, and the two across it 1.87 each on average; Cl2's p orbital along the axis of Vzz holds 1.81 electrons, and the two across it 1.87 each on average. These counts move charge from anions to cations, so they compare only between sites with like neighbours, and to about 0.03 electron. In our tests an imbalance of under 0.2 electron followed the gradient poorly."]}, "run_times": {"this_property": ["r²SCAN+rVV10 single point with electric field gradients (10 atoms, 160 k-points): 10 s on 16 vCPUs (Intel Xeon).", "r²SCAN+rVV10 single point (10 atoms, 160 k-points): 4 s on 16 vCPUs (AMD EPYC).", "Together these used 3.7 vCPU-minutes."]}}